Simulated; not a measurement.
{"formula": "NbO2", "space_group": "I4_1/a", "property": "phonon spectrum", "method": {"name": "harmonic phonons by finite displacements in r²SCAN", "program": "The DFT code for the forces and phonopy 4.13 for the interpolation, with our own scripts for the force constants and sums", "known_error": "In our tests of r²SCAN on insulators without moments, the highest optical frequency at Γ, without any longitudinal shift, was typically 1.3% from the measured one (91 crystals) and the entropy at 298 K 1.2% (62), with nine in ten within about 6 and 4%, but one soft polar mode was 30% too low."}, "notes": ["The force constants are from frozen waves at 4 distinct wavevectors, on a superlattice that is at least 11 Å across.", "The LO–TO splitting is from Born charges and ε∞ found by perturbation theory with r²SCAN.", "The sums over the modes are given whether or not the crystal survives to each temperature, and leave out anharmonicity and thermal expansion.", "An instability between the calculated wavevectors could be missed, as could a weak one to a uniform strain.", "The Debye temperature is that of a Debye spectrum with the same mean frequency, and can lie far from the usual one, which rests on the sound waves.", "The dispersion's lines are in the reciprocal axes of the conventional cell, and run from Γ up to the wave that doubles the primitive cell. A point with * is interpolated, which is least sure for the lowest branches, and can make a real mode imaginary. At ζ = 0 the longitudinal modes have their shift for that direction. Only the lowest and the highest modes are listed, and … stands for the rest.", "Wavevectors q are in the reciprocal axes of the conventional cell."], "values": {"has_imaginary_modes": false, "highest_frequency_cm-1": 778, "optical_frequencies_at_gamma_cm-1": [72, 73, 95, 95, 98, 99, 99, 100, 109, 117, 117, 121, 124, 127, 145, 145, 148, 150, 167, 171, 171, 172, 174, 176, 178, 178, 197, 205, 210, 210, 211, 218, 218, 219, 219, 222, 222, 222, 224, 228, 228, 230, 236, 236, 244, 244, 244, 244, 261, 264, 273, 274, 275, 275, 279, 285, 285, 285, 296, 296, 307, 308, 308, 316, 318, 321, 321, 321, 324, 327, 346, 346, 348, 348, 353, 355, 355, 370, 371, 371, 371, 376, 376, 379, 386, 386, 387, 407, 408, 408, 408, 414, 424, 428, 428, 429, 434, 438, 446, 446, 450, 452, 452, 453, 459, 460, 460, 460, 461, 556, 557, 563, 563, 563, 563, 563, 565, 570, 580, 580, 587, 602, 610, 610, 616, 635, 693, 693, 693, 694, 700, 700, 705, 706, 750, 750, 761, 766, 766, 773, 777], "frequencies_at_zone_boundary_cm-1": {"q = (0, 0, 1)": [58, 58, 59, 59, 74, 74, 76, 76, 111, 111, 112, 112, 130, 130, 139, 139, 141, 141, 157, 157, 166, 166, 166, 166, 174, 174, 176, 176, 192, 192, 192, 192, 204, 204, 210, 210, 216, 216, 223, 223, 226, 226, 226, 226, 243, 243, 244, 244, 259, 259, 261, 261, 272, 272, 273, 273, 282, 282, 291, 291, 293, 293, 298, 298, 301, 301, 306, 306, 323, 323, 331, 331, 339, 339, 343, 343, 353, 353, 353, 353, 370, 370, 377, 377, 383, 383, 389, 389, 397, 397, 398, 398, 411, 411, 415, 415, 422, 422, 436, 436, 447, 447, 448, 448, 453, 453, 454, 454, 461, 461, 461, 461, 560, 560, 561, 561, 566, 566, 567, 567, 576, 576, 577, 577, 610, 610, 622, 622, 690, 690, 694, 694, 703, 703, 703, 703, 743, 743, 757, 757, 769, 769, 769, 769], "q = (1/2, 1/2, 0)": [62, 62, 74, 74, 97, 97, 97, 97, 113, 113, 117, 117, 123, 123, 124, 124, 141, 141, 142, 142, 145, 145, 153, 153, 164, 164, 192, 192, 193, 193, 196, 196, 197, 197, 203, 203, 208, 208, 210, 210, 228, 228, 232, 232, 243, 243, 245, 245, 270, 270, 271, 271, 273, 273, 275, 275, 279, 279, 284, 284, 286, 286, 290, 290, 320, 320, 325, 325, 327, 327, 329, 329, 333, 333, 342, 342, 344, 344, 352, 352, 369, 369, 369, 369, 383, 383, 386, 386, 397, 397, 400, 400, 410, 410, 415, 415, 428, 428, 437, 437, 440, 440, 446, 446, 453, 453, 458, 458, 458, 458, 461, 461, 559, 559, 559, 559, 560, 560, 576, 576, 586, 586, 593, 593, 596, 596, 627, 627, 687, 687, 698, 698, 699, 699, 699, 699, 748, 748, 758, 758, 764, 764, 774, 774], "q = (1/2, 0, 1/2)": [95, 99, 100, 107, 109, 112, 113, 117, 120, 121, 124, 127, 128, 133, 134, 135, 148, 152, 157, 157, 170, 174, 174, 181, 182, 186, 189, 190, 194, 197, 202, 204, 210, 212, 213, 219, 220, 222, 223, 228, 229, 234, 235, 236, 236, 241, 248, 250, 254, 258, 262, 263, 268, 270, 272, 273, 276, 277, 280, 282, 283, 286, 290, 291, 294, 294, 295, 299, 302, 302, 311, 313, 327, 331, 337, 337, 343, 347, 357, 366, 367, 373, 373, 374, 374, 377, 385, 386, 390, 392, 400, 404, 415, 420, 421, 423, 426, 427, 430, 430, 432, 436, 436, 443, 449, 449, 457, 457, 459, 463, 470, 471, 547, 550, 556, 558, 560, 565, 566, 572, 578, 582, 584, 585, 587, 602, 612, 616, 657, 669, 693, 696, 698, 701, 710, 710, 724, 728, 728, 733, 739, 739, 754, 759]}, "dispersion_cm-1": {"(ζ, 0, 0)": {"ζ = 0": [0, 0, 0, 72, 73, 95, 95, 98, 99, 99, 100, 109, 117, 117, 121, 124, 127, 145, 148, "…", 758, 761, 766, 766, 773, 777], "ζ = 1/2*": [36, 45, 70, 84, 84, 89, 94, 101, 104, 104, 108, 109, 117, 127, 131, "…", 759, 762, 768, 771, 778], "ζ = 1": [58, 58, 59, 59, 74, 74, 76, 76, 111, 111, 112, 112, 130, 130, 139, 139, 141, 141, 157, 157, 165, 165, 166, 166, 174, 174, 176, 176, 192, 192, "…", 703, 703, 743, 743, 757, 757, 769, 769, 769, 769]}, "(ζ, ζ, 0)": {"ζ = 0": [0, 0, 0, 72, 73, 95, 95, 98, 99, 99, 100, 109, 117, 117, 121, 124, 127, 145, 148, "…", 758, 761, 766, 766, 773, 777], "ζ = 1/4*": [33, 40, 62, 83, 91, 91, 94, 96, 99, 99, 100, 109, 117, 120, 124, "…", 760, 764, 767, 773, 776], "ζ = 1/2": [62, 62, 74, 74, 97, 97, 97, 97, 113, 113, 117, 117, 123, 123, 124, 124, 141, 141, 142, 142, 145, 145, 153, 153, 164, 164, 192, 192, 193, 193, "…", 699, 699, 748, 748, 758, 758, 764, 764, 774, 774]}, "(0, 0, ζ)": {"ζ = 0": [0, 0, 0, 72, 73, 95, 95, 98, 99, 99, 100, 110, 117, 117, 121, 124, 127, 145, 145, 148, 150, "…", 750, 750, 766, 766, 767, 773, 777], "ζ = 1/2*": [92, 98, 98, 99, 107, 107, 115, 115, 117, 117, 123, 125, 130, 131, 131, 137, 147, 152, 152, 162, "…", 727, 727, 728, 741, 741, 750, 759], "ζ = 1": [58, 58, 59, 59, 74, 74, 76, 76, 111, 111, 112, 112, 130, 130, 139, 139, 141, 141, 157, 157, 165, 165, 166, 166, 174, 174, 176, 176, 192, 192, "…", 703, 703, 743, 743, 757, 757, 769, 769, 769, 769]}}, "density_of_states": {"bin_width_cm-1": 40, "percent_of_modes": [0, 1, 6, 7, 7, 9, 8, 9, 6, 8, 8, 7, 0, 2, 7, 2, 1, 5, 4, 1]}, "mean_frequency_cm-1": 361, "mean_frequency_by_element_cm-1": {"Nb": 237, "O": 423}, "debye_temperature_of_the_mean_frequency_K": 692, "widest_gap_cm-1": 74, "branch_groups": [{"branches": 112, "range_cm-1": [0, 472], "kinetic_energy_percent": {"O": 59, "Nb": 41}}, {"branches": 32, "range_cm-1": [546, 778], "kinetic_energy_percent": {"O": 94}}], "zero_point_energy_meV_per_atom": 67.1, "vibrational_free_energy_meV_per_atom": {"50 K": 67, "100 K": 66, "200 K": 58, "298 K": 43, "600 K": -40, "1000 K": -205}, "vibrational_entropy_J_per_K_mol_atoms": {"50 K": 0.8, "100 K": 3.8, "200 K": 11.5, "298 K": 18.3, "600 K": 33.3, "1000 K": 45.4}, "isochoric_heat_capacity_J_per_K_mol_atoms": {"50 K": 2.1, "100 K": 7.2, "200 K": 15.0, "298 K": 19.1, "600 K": 23.1, "1000 K": 24.3}, "isochoric_specific_heat_at_298_K_J_per_g_K": 0.458, "mean_on_site_force_constant_N_per_m": {"Nb": 395, "O": 200}, "rms_displacement_along_one_axis_at_298_K_Å": {"Nb": 0.059, "O": 0.081}, "rms_displacement_along_one_axis_at_0_K_Å": {"Nb": 0.032, "O": 0.056}, "rms_displacement_by_axis_at_298_K_Å": {"Nb": {"c": 0.059, "perpendicular to c": 0.059}, "O": {"c": 0.08, "perpendicular to c": 0.082}}}, "measured": ["The measured heat capacity is 19.17 J/(K·mol of atoms), at 298 K (quoted by the CRC Handbook of Chemistry and Physics, 2000).", "The measured standard entropy is 18.17 J/(K·mol of atoms), at 298 K (quoted by the CRC Handbook of Chemistry and Physics, 2000).", "A measured heat capacity is at constant pressure, and so tends to lie above one at constant volume. It also includes any share of the spins and of the conduction electrons.", "A measured entropy includes any share of the spins and of the conduction electrons, and what expansion adds, which a value at a fixed volume leaves out.", "Measured: Debye temperature 596 K (low-temperature phase (distorted rutile), from elastic constants).", "Measured: Debye temperature 591 K (single crystal, 295 K, from elastic constants, ultrasonic pulse transit times).", "Measured: Debye temperature 597 K (from elastic constants, from low-temperature ultrasonic elastic constants).", "Measured: heat capacity 13.74 cal/(mol K) (298 K).", "Measured: heat capacity 57.4 J/(mol K) (298 K).", "Measured: heat capacity 57.45 J/(mol K) (single crystal, 298 K).", "Measured: standard entropy 55.67 J/(mol K) (α, 298 K).", "Measured: standard entropy 54.4 J/(mol K) (298 K).", "Measured: standard entropy 54.51 J/(mol K) (298.15 K, evaluated compilation)."], "structure": {"origin_choice": 2, "cell": {"a": 13.728, "c": 5.99}, "sites": [["Nb", "16f", 0.1139, 0.1244, 0.4736], ["Nb", "16f", 0.1251, 0.3845, 0.2206], ["O", "16f", 0.0127, 0.3742, 0.9897], ["O", "16f", 0.0259, 0.3757, 0.5032], ["O", "16f", 0.1251, 0.0129, 0.2572], ["O", "16f", 0.125, 0.0238, 0.7486]], "relaxed_in": "r²SCAN", "starting_structure": "a measured one from the Crystallography Open Database"}, "ground_state": {"method": "r²SCAN", "program": "dft", "energy_above_hull_meV_per_atom": 0, "magnetic_order": "none"}, "notes_on_the_results": {"notes": ["The optical frequencies at Γ are without the shift of the longitudinal modes, which takes none above the highest.", "The zone's boundary is listed only where a wave doubles the cell. The softest mode there has 84% of its kinetic energy on Nb and 16% on O, and moves the atoms mostly perpendicular to c. Nb moves furthest.", "The remaining notes are on the crystal's structure and ground state.", "At its size, the gap in r²SCAN is typically 20 to 40% too narrow, by our tests, and can be under half the real one."]}, "run_times": {"this_property": ["r²SCAN single point, 164 runs: from 65 s (48 atoms, 128 k-points) to 19 min (96 atoms, 64 k-points) on 16 vCPUs, summing to 16 h.", "r²SCAN DFPT permittivity and Born charges with their ground state (48 atoms, 81 k-points, 160-point k-mesh for the field's response in a reduced basis): 9.4 min on 32 vCPUs (AMD EPYC).", "phonopy, phonon spectrum and thermal properties from given force constants (48 atoms): 16 s on 4 vCPUs (AMD EPYC).", "phonopy, phonon density of states from given force constants (48 atoms): 7 s on 4 vCPUs (AMD EPYC).", "phonopy, phonon dispersion from given force constants (48 atoms): 2 s on 4 vCPUs (AMD EPYC).", "Together these used 268 vCPU-hours."]}}